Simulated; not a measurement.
{"formula": "Ca3Cu2In7", "space_group": "R-3m", "property": "plasma frequency and Fermi velocity", "method": {"name": "r²SCAN", "program": "The DFT code and BoltzTraP2 26.3.1", "known_error": "In our tests on 28 metals, its plasma frequencies missed the measured ones by 13% in the median and were mostly too high, most of all in the magnets Fe and FeSn, at 1.7 and 2.6 times the measured."}, "notes": ["BoltzTraP2 interpolated the bands from 1513 irreducible k-points. The sums over the Fermi surface are at 300 K, without spin–orbit coupling. The plasma frequency is Drude's, unscreened. All electrons are taken to have one mean free path λ, which isn't calculated. Correlations that make electrons heavier are left out."], "values": {"plasma_frequency_eV": 5.14, "rms_fermi_velocity_1e5_m_per_s": 7.99, "resistivity_times_mean_free_path_1e-16_ohm_m2": 15.8, "lowest_plasma_frequency_eV": 4.0, "highest_plasma_frequency_eV": 5.62, "resistivity_times_mean_free_path_along_best_axis_1e-16_ohm_m2": 13.7, "resistivity_times_mean_free_path_along_worst_axis_1e-16_ohm_m2": 22.9}, "structure": {"cell": {"a": 6.051, "c": 27.261}, "sites": [["Ca", "3a", 0, 0, 0], ["Ca", "6c", 0, 0, 0.1426], ["Cu", "6c", 0, 0, 0.3357], ["In", "3b", 0, 0, 0.5], ["In", "18h", 0.1632, 0.8368, 0.2577]], "relaxed_in": "r²SCAN", "starting_structure": "a calculated one from the Alexandria database"}, "ground_state": {"method": "r²SCAN", "program": "dft", "energy_above_hull_meV_per_atom": 116, "magnetic_order": "none"}, "notes_on_the_results": {"notes": ["The plasma frequency is 5.62 eV in the ab plane and 4.00 along c, with a root mean square of 5.14. On their own k-mesh, these sums have 0.38 states per eV and atom at the Fermi level.", "The resistivity times λ is 13.7 × 10⁻¹⁶ Ω m² in the ab plane and 22.9 along c, with a harmonic mean of 15.8."]}, "run_times": {"this_property": ["r²SCAN single point with band energies (12 atoms, 196 k-points, bands at 35 k-points): 33 s on 4 vCPUs (Intel Xeon).", "r²SCAN single point with band energies, 8 runs (12 atoms, 196 k-points): from 10 s (bands at 98 k-points) to 63 s (bands at 1,513 k-points) on 16 vCPUs (AMD EPYC), summing to 3.6 min.", "BoltzTraP2, band interpolation and Boltzmann transport, 5 runs (12 atoms, 5 bands): from 9 s (35 irreducible k-points) to 29 s (1,513 irreducible k-points) on 4 vCPUs (AMD EPYC), summing to 72 s.", "Together these used 65 vCPU-minutes."]}}